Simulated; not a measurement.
{"material": "amorphous SiO₂/largely crystalline HfO₂ with an oxide layer of 75% Sn and 25% Sc", "family": "dipole layers between amorphous silica and largely crystalline hafnia", "design": {"dopant": "Sc", "codopant": "Sn", "share": 75}, "added_cations_1e14_per_cm2": {"Sc": 1.81, "Sn": 5.44}, "method": "Learned potentials made this structure. NEP89 quenched the two films, and PET-MAD relaxed them, and then, with every mass set to 25 u, melted the middle of the stack at 5000 K, held it at 3200 K for 4.5 ps, cooled it to 1400 K in 9 ps and then to 100 K, and relaxed it. r²SCAN at 500 eV (PAW, Γ point, dipole correction) then relaxed it for up to 12 steps, towards 0.12 eV/Å. Atoms tagged 0 stayed where the potentials put them, and those tagged 2 moved as one body. The undoped stacks' and crystalline oxides' values were calculated beforehand in the DFT code, with the same PAW files. A threshold shift is the vacuum step of a blank, which is the same stack with a layer of HfO₂, less this stack's.", "check_against_measurements": "This method missed its check: for six elements, differences between mean shifts were 0.32 V off, where 0.25 was allowed and predicting no change gives 0.44. That supports a large change's direction, and not its size. The other quantities are unchecked. Measured with Sc alone, in other stacks: −0.05 V for a whole film of its oxide, with fixed charge taken out (Adachi et al., ECS Transactions 11(4), 157, 2007). No measured shift was compared for Sn.", "limits": "There is no silicon channel, gate metal or fixed charge, and the layer was put at the interface by hand. The potentials have no explicit long-range electrostatics. PET-MAD's energies favour large dipoles more than r²SCAN's do, so it probably exaggerates differences between layers. The slab's free faces can set its gap. The melt's height is fixed by an assumed volume for each oxide, which the added thickness mostly repeats.", "note": "This is one small glass. Its step scatters from glass to glass by 0.6 to 1.2 V, depending on the layer, so only the mean of many is a prediction. A state's shares are as the DFT code divides it among the atoms, and another division would give other shares.", "zero_of_the_shifts": "The blank only adds HfO₂ to HfO₂, which should shift nothing, yet its vacuum step lies 0.26 ± 0.05 V from that of the stack with no layer, for an unknown cause. So the zero of these shifts is unsure by about that much, and those from the blank were mostly more negative than the measured ones. This layer's mean shift is negative from the blank and positive from the stack with no layer, so the calculation doesn't show which way it moves a threshold.", "threshold_shift_of_all_cells_V": {"mean": -0.063, "standard_error": 0.071, "cells": 120, "mean_from_the_stack_with_no_layer": 0.221}, "r2SCAN": {"vacuum_step_hafnia_less_silica_eV": -0.79, "slab_gap_eV": 2.616, "highest_filled_state_shares": {"O": 0.94, "Si": 0.0, "Hf": 0.04, "Sn": 0.01, "Sc": 0.0}, "lowest_empty_state_shares": {"O": 0.58, "Si": 0.03, "Hf": 0.05, "Sn": 0.32, "Sc": 0.01}, "threshold_shift_V": -0.987, "largest_force_left_eV_per_angstrom": 0.082, "dopants": {"Sc": {"effective_coordination_number": 4.05, "oxygen_bond_angstrom": 2.02, "share_of_its_oxygens_on_Si": 0.56, "share_of_its_oxygens_on_Hf": 0.44}, "Sn": {"effective_coordination_number": 5.09, "oxygen_bond_angstrom": 2.051, "share_of_its_oxygens_on_Si": 0.35, "share_of_its_oxygens_on_Hf": 0.57}}, "Si_O_Si_bridges": 42, "oxygens_on_one_Si": 12, "O_O_bonds": 0}, "structure_from_the_learned_potentials": {"cell_angstrom": [10.5, 10.5, 30.0], "elements": "O O Si O Si Si Si O O O O Si O O O O O O O Si O Si O Si O Si Si O O Si O Si O O O O O Si O O Si O Si Si O O Si O O O O Si Si O O O Si O Si O O O O O O O O Si O Si Si O O O O O Hf O O Hf Hf Hf O O Hf O O O O O Hf O O Hf Hf Hf Hf O O O O O Hf O Hf O O O Hf O O O O O O O Hf Hf Hf Hf Hf O Hf Hf O O O O O O Hf O O Hf O O O Hf O O Hf O O O O O O Sn Sn Sn Sn O O O Sn O O Sc O O O O Sn Sc O O O", "tags": "10101110010010010110101010010010010000111011101000000100111001110110001011212111111121122221121212111121122121122222111111212111111121111221111111111111111111111111111", "positions_angstrom": [[3.453, 1.446, 10.269], [4.858, 1.587, 7.859], [5.02, 6.862, 9.738], [4.294, 5.002, 6.937], [8.289, 1.273, 11.184], [3.834, 1.838, 11.803], [4.856, 5.802, 14.767], [9.667, 4.363, 6.342], [8.791, 8.791, 8.485], [8.668, 0.799, 12.691], [9.619, 6.216, 8.005], [8.195, 3.984, 6.963], [4.701, 5.779, 10.937], [8.882, 0.385, 5.39], [7.023, 5.058, 6.606], [2.654, 2.358, 12.779], [2.601, 3.229, 6.126], [7.57, 7.416, 12.382], [7.916, 5.416, 10.465], [2.325, 1.642, 6.227], [5.783, 4.978, 15.791], [7.65, 1.052, 6.236], [3.397, 6.422, 15.255], [9.894, 7.629, 8.742], [8.715, 6.01, 15.45], [5.708, 5.776, 7.194], [1.197, 8.036, 6.466], [1.564, 5.999, 11.889], [0.794, 8.129, 8.063], [0.125, 5.529, 6.911], [5.766, 8.168, 10.286], [8.999, 10.402, 8.491], [2.305, 1.253, 7.83], [8.12, 4.916, 17.965], [0.942, 1.291, 5.484], [7.701, 0.554, 7.788], [5.988, 5.991, 8.782], [3.509, 1.893, 8.736], [6.7, 4.917, 12.605], [9.465, 5.738, 12.464], [5.144, 4.673, 12.059], [0.524, 9.231, 5.613], [6.863, 8.049, 13.743], [4.356, 9.512, 13.232], [2.753, 3.319, 17.898], [8.339, 3.732, 8.559], [2.69, 2.317, 14.438], [3.242, 3.494, 8.746], [4.696, 9.592, 7.302], [5.389, 7.23, 6.533], [7.774, 2.646, 6.184], [4.857, 0.524, 6.601], [4.173, 8.086, 7.21], [10.365, 4.642, 10.264], [3.883, 7.493, 8.704], [3.593, 0.827, 5.618], [8.834, 4.134, 10.02], [3.224, 1.192, 19.853], [0.101, 5.948, 11.243], [1.544, 5.079, 7.571], [6.196, 0.616, 5.703], [9.152, 0.341, 10.06], [4.901, 3.114, 11.691], [10.141, 7.277, 10.33], [0.556, 6.672, 5.845], [6.808, 0.706, 10.863], [4.268, 0.373, 12.372], [10.387, 0.167, 5.97], [2.803, 8.039, 6.35], [2.924, 4.26, 7.341], [7.902, 5.828, 12.023], [10.269, 0.291, 7.581], [5.031, 2.812, 21.139], [8.458, 1.048, 21.834], [6.059, 4.571, 22.786], [5.838, 9.62, 17.089], [1.784, 6.317, 23.763], [4.973, 6.317, 21.341], [0.78, 0.991, 17.9], [1.735, 6.237, 19.919], [7.374, 2.875, 17.977], [1.503, 10.345, 16.519], [5.837, 7.076, 14.455], [8.5, 7.97, 21.773], [9.469, 1.068, 23.54], [7.385, 2.525, 20.1], [0.672, 4.442, 20.057], [6.057, 1.07, 22.793], [8.255, 2.818, 23.887], [3.114, 8.069, 23.724], [6.947, 6.323, 22.168], [2.969, 6.417, 18.237], [0.465, 4.31, 17.237], [1.784, 9.814, 23.766], [3.919, 8.19, 21.728], [6.948, 2.82, 22.168], [0.962, 2.767, 18.807], [8.253, 6.313, 23.883], [7.299, 6.406, 20.062], [0.459, 1.395, 20.346], [8.093, 0.847, 18.006], [8.383, 2.972, 16.138], [9.471, 4.569, 23.528], [0.833, 8.475, 16.262], [4.288, 2.782, 19.024], [3.11, 1.067, 23.714], [0.033, 2.811, 22.824], [5.76, 4.25, 18.678], [6.948, 9.821, 22.171], [8.492, 4.586, 21.69], [2.504, 6.054, 21.862], [8.253, 9.815, 23.893], [0.032, 6.316, 22.827], [0.031, 9.814, 22.836], [6.057, 8.07, 22.794], [0.744, 4.564, 24.6], [4.014, 4.487, 21.982], [3.992, 1.118, 21.902], [4.093, 8.621, 17.766], [9.166, 4.868, 19.76], [4.989, 6.029, 19.261], [7.524, 9.786, 20.194], [9.469, 8.069, 23.536], [8.623, 8.138, 19.69], [3.112, 4.57, 23.712], [2.018, 8.096, 20.633], [10.056, 9.572, 19.654], [4.958, 9.864, 21.46], [3.532, 4.689, 19.967], [9.409, 2.93, 18.9], [10.038, 7.755, 15.071], [4.542, 8.127, 19.605], [0.744, 1.069, 24.61], [8.99, 0.953, 19.863], [9.965, 3.016, 14.055], [9.574, 10.41, 15.672], [3.489, 0.044, 17.026], [1.783, 2.816, 23.761], [0.743, 8.063, 24.608], [5.524, 6.978, 17.514], [1.55, 10.107, 19.944], [10.132, 6.668, 19.575], [2.505, 10.058, 21.86], [2.679, 2.849, 21.988], [1.795, 1.068, 14.98], [8.555, 2.845, 10.952], [2.205, 3.721, 15.069], [9.906, 4.316, 15.535], [7.804, 9.862, 16.665], [7.189, 6.213, 16.751], [2.132, 6.915, 13.569], [7.976, 8.5, 14.802], [4.268, 2.146, 14.844], [0.553, 8.131, 13.492], [8.81, 1.493, 14.608], [5.534, 1.969, 17.604], [3.474, 8.229, 12.795], [2.267, 4.972, 16.544], [7.009, 0.695, 15.273], [4.316, 9.689, 14.804], [2.191, 9.164, 18.33], [6.033, 9.212, 12.954], [5.04, 0.733, 15.966], [6.986, 9.307, 11.088], [0.753, 5.961, 15.042], [8.228, 8.022, 17.556], [4.317, 5.09, 13.401]]}, "structure_after_r2SCAN": {"cell_angstrom": [10.5, 10.5, 30.0], "elements": "O O Si O Si Si Si O O O O Si O O O O O O O Si O Si O Si O Si Si O O Si O Si O O O O O Si O O Si O Si Si O O Si O O O O Si Si O O O Si O Si O O O O O O O O Si O Si Si O O O O O Hf O O Hf Hf Hf O O Hf O O O O O Hf O O Hf Hf Hf Hf O O O O O Hf O Hf O O O Hf O O O O O O O Hf Hf Hf Hf Hf O Hf Hf O O O O O O Hf O O Hf O O O Hf O O Hf O O O O O O Sn Sn Sn Sn O O O Sn O O Sc O O O O Sn Sc O O O", "tags": "10101110010010010110101010010010010000111011101000000100111001110110001011212111111121122221121212111121122121122222111111212111111121111221111111111111111111111111111", "positions_angstrom": [[3.424, 1.468, 10.266], [4.858, 1.587, 7.859], [5.03, 6.892, 9.717], [4.294, 5.002, 6.937], [8.18, 1.352, 11.124], [3.68, 1.991, 11.786], [4.609, 5.97, 14.728], [9.667, 4.363, 6.342], [8.791, 8.791, 8.485], [8.462, 0.909, 12.659], [9.619, 6.216, 8.005], [8.195, 3.984, 6.963], [4.657, 5.875, 10.936], [8.882, 0.385, 5.39], [7.023, 5.058, 6.606], [2.416, 2.572, 12.608], [2.601, 3.229, 6.126], [7.422, 7.515, 12.389], [7.848, 5.496, 10.463], [2.325, 1.642, 6.227], [5.518, 5.198, 15.802], [7.65, 1.052, 6.236], [3.14, 6.609, 15.136], [9.894, 7.629, 8.742], [8.384, 6.335, 15.357], [5.708, 5.776, 7.194], [1.197, 8.036, 6.466], [1.45, 6.089, 11.939], [0.794, 8.129, 8.063], [0.125, 5.529, 6.911], [5.809, 8.201, 10.198], [8.999, 10.402, 8.491], [2.305, 1.253, 7.83], [7.77, 5.283, 17.844], [0.942, 1.291, 5.484], [7.701, 0.554, 7.788], [5.988, 5.991, 8.782], [3.509, 1.893, 8.736], [6.609, 5.004, 12.607], [9.346, 5.856, 12.472], [5.051, 4.768, 12.071], [0.524, 9.231, 5.613], [6.644, 8.196, 13.688], [4.153, 9.681, 13.241], [2.383, 3.673, 17.766], [8.339, 3.732, 8.559], [2.384, 2.605, 14.273], [3.242, 3.494, 8.746], [4.696, 9.592, 7.302], [5.389, 7.23, 6.533], [7.774, 2.646, 6.184], [4.857, 0.524, 6.601], [4.173, 8.086, 7.21], [10.287, 4.687, 10.311], [3.883, 7.493, 8.704], [3.593, 0.827, 5.618], [8.758, 4.201, 10.028], [2.79, 1.616, 19.709], [0.003, 6.007, 11.268], [1.544, 5.079, 7.571], [6.196, 0.616, 5.703], [9.09, 0.392, 10.055], [4.792, 3.219, 11.69], [10.099, 7.32, 10.33], [0.556, 6.672, 5.845], [6.709, 0.789, 10.743], [4.096, 0.576, 12.456], [10.387, 0.167, 5.97], [2.803, 8.039, 6.35], [2.924, 4.26, 7.341], [7.792, 5.932, 12.018], [10.269, 0.291, 7.581], [4.606, 3.207, 21.001], [8.01, 1.465, 21.689], [5.62, 4.975, 22.637], [5.528, 10.042, 17.072], [1.345, 6.722, 23.614], [4.539, 6.71, 21.185], [0.419, 1.366, 17.786], [1.311, 6.627, 19.765], [6.982, 3.272, 17.833], [1.137, 10.715, 16.406], [5.625, 7.238, 14.426], [8.061, 8.369, 21.634], [9.03, 1.473, 23.392], [6.952, 2.928, 19.931], [0.268, 4.828, 19.92], [5.618, 1.475, 22.644], [7.816, 3.223, 23.738], [2.674, 8.473, 23.575], [6.508, 6.727, 22.019], [2.566, 6.756, 18.091], [0.102, 4.583, 17.088], [1.345, 10.219, 23.617], [3.506, 8.596, 21.579], [6.508, 3.224, 22.019], [0.588, 3.126, 18.72], [7.814, 6.717, 23.734], [6.896, 6.802, 19.922], [0.045, 1.754, 20.234], [7.727, 1.242, 17.865], [8.041, 3.297, 15.993], [9.032, 4.973, 23.379], [0.574, 8.81, 16.083], [3.915, 3.165, 18.896], [2.67, 1.471, 23.565], [-0.407, 3.215, 22.676], [5.365, 4.652, 18.558], [6.508, 10.225, 22.022], [8.051, 4.974, 21.551], [2.063, 6.444, 21.709], [7.813, 10.219, 23.745], [-0.408, 6.72, 22.678], [-0.408, 10.219, 22.687], [5.617, 8.475, 22.646], [0.305, 4.968, 24.452], [3.578, 4.889, 21.843], [3.553, 1.518, 21.765], [3.77, 9.037, 17.617], [8.77, 5.236, 19.65], [4.547, 6.406, 19.103], [7.117, 10.178, 20.057], [9.03, 8.473, 23.388], [8.216, 8.522, 19.571], [2.672, 4.975, 23.564], [1.602, 8.486, 20.468], [9.648, 9.954, 19.486], [4.532, 10.272, 21.298], [3.111, 5.053, 19.823], [9.028, 3.299, 18.805], [9.756, 8.046, 14.957], [4.147, 8.514, 19.455], [0.304, 1.473, 24.461], [8.584, 1.344, 19.736], [9.619, 3.318, 13.918], [9.268, 10.761, 15.617], [3.138, 0.448, 16.862], [1.344, 3.22, 23.612], [0.304, 8.467, 24.459], [5.128, 7.351, 17.339], [1.142, 10.476, 19.789], [9.721, 7.052, 19.466], [2.079, 10.452, 21.713], [2.244, 3.248, 21.846], [1.476, 1.367, 14.814], [8.432, 2.925, 10.951], [1.898, 4.006, 14.897], [9.543, 4.626, 15.402], [7.476, 10.221, 16.567], [6.84, 6.585, 16.659], [1.858, 7.159, 13.546], [7.709, 8.799, 14.712], [3.967, 2.43, 14.67], [0.26, 8.34, 13.345], [8.501, 1.791, 14.51], [5.159, 2.373, 17.448], [3.219, 8.445, 12.793], [1.917, 5.237, 16.428], [6.689, 0.995, 15.124], [4.161, 9.851, 14.816], [1.843, 9.57, 18.174], [5.787, 9.3, 12.852], [4.731, 1.079, 15.854], [6.893, 9.416, 11.077], [0.444, 6.254, 14.986], [7.851, 8.377, 17.441], [4.196, 5.197, 13.373]]}, "run_times": ["melt and quench of 2 cells with the learned potential PET-MAD, 64 runs (167 atoms): 2,119 to 5,516 s each on 4 vCPUs (AMD EPYC, Intel Xeon).", "r²SCAN relaxation, 127 runs (167 atoms): 116 to 1,240 s each on 16 vCPUs (AMD EPYC, Intel Xeon).", "HSE06 single point, 4 runs (167 atoms): 439 to 842 s each on 16 vCPUs (AMD EPYC, Intel Xeon)."]}